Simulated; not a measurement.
{"formula": "Ca3UO6", "space_group": "R-3", "property": "lattice thermal conductivity", "of": {"temperature_K": 600}, "method": {"name": "the phonons' Boltzmann equation with three-phonon, four-phonon and isotope scattering, and wave-like tunnelling between branches, on forces from r²SCAN", "program": "The DFT code, phono3py 4.13 and FourPhonon 1.3, with our own scripts for the force constants", "known_error": "In our test of r²SCAN near 300 K on 44 crystals that are bonded in three dimensions, it lay typically 13% above single crystals' measured values and 50% above polycrystals', and one in ten was off by a factor of 2."}, "notes": ["The crystal is taken as perfectly ordered, and any mixing of its elements on one kind of site, as in a solid solution, would usually lower the conductivity, and greatly if their masses differ widely.", "The conductivity is a mean over directions, for the perfect lattice as it is at 0 K, whether or not that survives to this temperature.", "The force constants were fitted to the forces in 70 randomly displaced supercells, with Born charges found by perturbation theory with r²SCAN.", "The strongest bonds set the cubic forces' share, which says little of a loosely held atom.", "The carriers' medians are weighted by the heat that each mode carries, and that of the free path needn't be the product of the other two. These medians follow whichever modes still carry the heat, so more scattering can raise them.", "Branches are counted from the lowest at each wavevector.", "The phonons' mesh has 375 wavevectors, and a listed mode's share of the heat is that of all its equivalent wavevectors together. The modes nearest Γ also stand for the longer waves that the mesh misses, so their shares, and those of the lowest frequencies, depend on the mesh.", "Tunnelling between branches is in the conductivity, and is left out of the shares of the heat and of the medians.", "An element's sites are numbered in the order in which the structure lists them.", "Wavevectors q are in the reciprocal axes of the conventional cell.", "The vibrations are calculated without spin–orbit coupling, which can shift them with such heavy atoms.", "The remaining notes are on the crystal's structure and ground state.", "Where empty 5f levels set the gap, that in r²SCAN can be far narrower than a hybrid functional's, and we haven't tested it against measurement.", "With spin–orbit coupling a gap in r²SCAN is usually too narrow, so it needn't be nearer the real one than the gap without."], "values": {"conductivity_W_per_m_K": 3.2, "conductivity_by_axis_W_per_m_K": {"a": 3.3, "b": 3.3, "c": 3.1}, "isotopically_pure_conductivity_W_per_m_K": 3.2, "conductivity_in_100_nm_grains_W_per_m_K": 2.6, "conductivity_by_axis_within_one_100_nm_grain_W_per_m_K": {"a": 2.6, "b": 2.6, "c": 2.4}, "frequency_below_which_heat_is_carried_in_100_nm_grains_cm-1": {"50%": 64, "90%": 284}, "percent_of_heat_by_the_lowest_three_branches_in_100_nm_grains": 68, "lattice_thermal_diffusivity_mm2_per_s": 1.3, "isochoric_heat_capacity_MJ_per_m3_K": 2.57, "heat_carriers": {"median_free_path_nm": 23, "median_speed_km_per_s": 2.7, "median_lifetime_ps": 8.4, "percent_of_heat_capacity_that_carries_half_the_heat": 0.72}, "frequency_below_which_heat_is_carried_cm-1": {"50%": 55, "90%": 211}, "percent_of_heat_by_frequency_cm-1": {"0 to 50": 43, "50 to 100": 37, "100 to 150": 6, "150 to 200": 4, "200 to 250": 2, "250 to 300": 1, "300 to 350": 0, "350 to 400": 1, "400 to 450": 0, "450 to 500": 1, "over 500": 5}, "percent_of_heat_by_branch": {"1": 26, "2": 30, "3": 20, "4": 3, "5": 4, "6": 1, "7 to 60": 16}, "modes_that_carry_the_most_heat": [{"branch": 3, "at": "q = (1/5, 0, 0)", "equivalent_wavevectors": 6, "frequency_cm-1": 46, "speed_km_per_s": 5.5, "lifetime_ps": 12, "percent_of_heat": 5.7}, {"branch": 2, "at": "q = (1/5, 0, 0)", "equivalent_wavevectors": 6, "frequency_cm-1": 26, "speed_km_per_s": 3.3, "lifetime_ps": 28, "percent_of_heat": 4.9}, {"branch": 1, "at": "q = (1/5, 0, 0)", "equivalent_wavevectors": 6, "frequency_cm-1": 22, "speed_km_per_s": 2.7, "lifetime_ps": 29, "percent_of_heat": 3.5}, {"branch": 3, "at": "q = (0, 1/5, 1/5)", "equivalent_wavevectors": 6, "frequency_cm-1": 55, "speed_km_per_s": 5.3, "lifetime_ps": 9.2, "percent_of_heat": 3.3}, {"branch": 1, "at": "q = (0, 0, 1/5)", "equivalent_wavevectors": 2, "frequency_cm-1": 17, "speed_km_per_s": 2.8, "lifetime_ps": 84, "percent_of_heat": 2.7}, {"branch": 2, "at": "q = (0, 0, 1/5)", "equivalent_wavevectors": 2, "frequency_cm-1": 17, "speed_km_per_s": 2.8, "lifetime_ps": 84, "percent_of_heat": 2.7}, {"branch": 2, "at": "q = (1/5, 0, 1/5)", "equivalent_wavevectors": 6, "frequency_cm-1": 31, "speed_km_per_s": 3.1, "lifetime_ps": 21, "percent_of_heat": 2.7}, {"branch": 3, "at": "q = (1/5, 0, 1/5)", "equivalent_wavevectors": 6, "frequency_cm-1": 55, "speed_km_per_s": 5.3, "lifetime_ps": 7.1, "percent_of_heat": 2.6}], "heat_capacity_weighted_anharmonic_linewidth_percent_of_frequency": 3.8, "cubic_forces_at_classical_thermal_displacements_percent_of_harmonic": 20, "four_phonon_percent_of_heat_carrying_phonons_scattering": 6, "tunnelling_percent_of_conductivity": 18}, "structure": {"cell": {"a": 9.623, "c": 11.394}, "sites": [["Ca", "18f", 0.0385, 0.2673, 0.2109], ["U", "3a", 0, 0, 0], ["U", "3b", 0, 0, 0.5], ["O", "18f", 0.0261, 0.181, 0.8862], ["O", "18f", 0.0296, 0.1994, 0.4057]], "relaxed_in": "r²SCAN", "starting_structure": "a calculated one from the Materials Project"}, "ground_state": {"method": "r²SCAN", "program": "dft", "energy_above_hull_meV_per_atom": 0, "magnetic_order": "none"}, "notes_on_the_results": {"notes": ["The conductivity would be 6% higher without four-phonon scattering, and unchanged in the relaxation-time approximation.", "Our own correction for the longest sound waves, which phono3py's mesh samples poorly, gives 12% of the conductivity.", "The grains' walls are taken to scatter every phonon. The conductivity in grains includes 0.59 W/(m K) of tunnelling, which was calculated again with the walls' scattering added to the modes' widths. The values by axis within one grain include tunnelling.", "Tunnelling isn't calculated again for the mean values without four-phonon scattering and with one isotope of each element, but is held at 0.59 W/(m K).", "By the fitted force constants, the lowest optical mode at Γ is 96 cm⁻¹, moving the atoms mostly along c, with 76% of its kinetic energy on U (41% on U2 and 34% on U1), 13% on O and 11% on Ca; and the lowest mode of the waves that double the cell, at q = (1/2, 0, 1/2), is 62 cm⁻¹, with 59% of its kinetic energy on U (59% on U2), 23% on Ca and 17% on O (15% on O2). A mode can be low because its atoms are heavy, so these shares needn't show which atom is held most loosely.", "A separate calculation of its harmonic spectrum, by frozen waves, found no imaginary mode at its own wavevectors."]}, "run_times": {"this_property": ["Drawing of randomly displaced supercells: 2 s on 4 vCPUs (Intel Xeon).", "r²SCAN single point, 62 runs: from 11 s (100 atoms, 2 k-points) to 37 s (100 atoms, 2×2×2 k-mesh) on 16 vCPUs (AMD EPYC), summing to 18 min.", "r²SCAN single point, 12 runs (60 atoms, 4 k-points): 25 to 28 s each on 4 vCPUs (AMD EPYC), summing to 5.3 min.", "r²SCAN DFPT permittivity and Born charges with their ground state (20 atoms, 54 k-points, 96-point k-mesh for the field's response in a reduced basis): 3.1 min on 16 vCPUs (AMD EPYC).", "phono3py and FourPhonon, phonon Boltzmann transport with three-phonon scattering and randomly sampled four-phonon processes, after a fit of force constants to given forces (20 atoms, 375 three-phonon q-points): 5.5 min on 16 vCPUs (Intel Xeon).", "Together these used 7.5 vCPU-hours."]}}